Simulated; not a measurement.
{"material": "amorphous In₇₀Zn₃₀ oxide", "family": "amorphous oxide semiconductors", "design": {"base": "In", "second": "Zn", "second_percent": 30, "third": null, "third_percent": 0, "fourth": null, "fourth_percent": 0}, "nominal_atomic_percent": {"In": 29.79, "O": 57.45, "Zn": 12.77}, "method": "One cell of this glass, which learned potentials quenched from the melt and DFT then relaxed. One cell's values scatter about the glass's. Springs kept the hot anions from pairing. So fast a quench leaves more disorder than a real glass has, and the composition may really crystallise or unmix. VASP then calculated the cells in r²SCAN+rVV10 at one k-point, without spin. A cell counts as relaxed if no force is over 0.15 eV/Å. A learned potential proposes how the ions follow a strain or a field, and directions in which it slides are pinned. That can leave one cell's modulus a fifth too high. The moduli are Voigt's averages, an upper bound. Neighbours are counted within 1.32 times the cation's usual distance to its three nearest anions, and their means are over the cations. The mean bond length averages each kind of bond's median. The formation energy is from the elements' crystals and molecules, whose runs had their own cutoff and k-meshes, with no correction. The electrons' responses are plain r²SCAN's. The spectrum is of independent electrons on a finer mesh, with the empty bands raised by HSE06's shift. Tauc's line is fitted where α is 30,000 to 200,000 per cm, and no gap is given where it ends well below the cells' lowest transitions. The index is at 633 nm, from ε∞ in a finite field, with that spectrum's dispersion.", "check_against_measurements": {"summary": "Against measurements on dense films and bulk glasses of oxides and oxynitrides, this method's mean error, and its root-mean-square error in a change, were: density 1% low and 5% (45 cases); Young's modulus 18% low and 21% (29 cases); index 1% high and 3% (34 cases); dielectric constant κ 3% low and 37% (76 cases); Tauc gap 13% low and 23% (31 cases, and 1 with no value). Over amorphous materials of all sorts, they were 1% high and 2% for 50 bond lengths, and 1% high and 13% for 53 coordination numbers. No formation energy or thermal conductivity was compared.", "properties": {"density": {"bar": "met", "least_change_taken_as_resolved": "12%"}, "Young's modulus": {"bar": "missed, with an error in a change of 21% (23% among films), against a bar of 11% and 64% for predicting no change", "least_change_taken_as_resolved": "26%"}, "refractive index": {"bar": "missed, with an error in a change of 4.1% among films, against a bar of 3.5% and 19% for predicting no change", "least_change_taken_as_resolved": "7%"}, "dielectric constant κ": {"bar": "missed, with an error in a change of 37% (45% among films), against a bar of 15% and 90% for predicting no change", "least_change_taken_as_resolved": "57%"}, "mean bond length": {"bar": "missed, with an error in a change of 2.7% among films, against a bar of 2% and 22% for predicting no change", "least_change_taken_as_resolved": "4%"}, "mean coordination number": {"bar": "missed, with an error in a change of 13% (15% among films), against a bar of 10% and 69% for predicting no change", "least_change_taken_as_resolved": "17%"}}}, "atoms_in_the_cell": {"In": 30, "O": 58, "Zn": 13}, "density_g_per_cm3": 6.697, "youngs_modulus_gpa": 101.83, "mean_coordination": 5.093, "mean_bond_length_angstrom": 2.106, "formation_energy_ev_per_atom": -1.708, "bulk_modulus_gpa": 117.493, "shear_modulus_gpa": 37.56, "failures": [], "structure_from_the_learned_potential": {"cubic_cell_side_angstrom": 10.927, "positions_angstrom": {"In": [[1.569, 3.723, 2.704], [3.433, 4.534, 8.188], [1.93, 0.083, 2.472], [1.935, 1.738, 10.475], [7.176, 7.387, 1.418], [4.975, 0.426, 5.434], [5.764, 6.333, 6.651], [2.385, 6.296, 5.027], [2.243, 7.748, 1.604], [4.62, 7.118, 10.34], [3.614, 8.318, 7.428], [10.057, 8.86, 1.511], [9.885, 3.6, 8.863], [7.122, 8.949, 8.919], [7.19, 2.666, 0.49], [7.04, 5.057, 9.507], [9.468, 5.035, 1.41], [2.051, 10.23, 5.573], [7.096, 10.739, 2.473], [4.481, 10.096, 0.155], [4.218, 3.342, 5.111], [9.865, 1.708, 2.175], [4.705, 5.254, 2.005], [4.602, 8.244, 3.61], [1.233, 9.358, 9.808], [7.41, 8.868, 5.689], [1.46, 5.481, 10.388], [5.125, 1.525, 8.703], [10.295, 7.015, 4.248], [10.438, 3.923, 5.23]], "O": [[6.498, 0.02, 9.249], [6.021, 9.734, 4.392], [0.493, 8.026, 2.812], [8.654, 4.109, 10.571], [1.721, 8.101, 6.112], [5.867, 8.378, 7.327], [3.85, 0.966, 10.211], [2.191, 9.908, 0.749], [9.128, 7.005, 0.613], [4.229, 7.256, 5.597], [0.007, 8.278, 8.358], [10.068, 9.642, 10.545], [5.714, 3.413, 1.739], [8.392, 0.833, 3.786], [3.532, 3.989, 3.251], [2.721, 4.522, 6.113], [0.158, 2.564, 3.709], [2.544, 6.43, 8.347], [0.762, 5.271, 4.084], [3.554, 8.767, 9.498], [8.353, 9.818, 7.342], [9.47, 8.814, 5.062], [6.214, 8.575, 10.726], [6.4, 1.48, 6.792], [6.144, 5.878, 0.348], [5.186, 5.744, 8.593], [9.35, 1.534, 8.687], [0.218, 2.923, 7.004], [2.9, 1.465, 5.15], [3.038, 9.85, 3.785], [8.056, 6.984, 8.811], [8.361, 3.764, 5.017], [10.886, 1.84, 0.294], [10.729, 5.499, 9.041], [2.518, 1.929, 1.743], [0.557, 4.677, 1.188], [6.226, 3.065, 9.612], [6.036, 6.578, 3.091], [10.794, 10.743, 2.664], [3.176, 6.712, 3.165], [8.211, 0.874, 0.888], [8.472, 3.298, 2.197], [3.75, 10.312, 6.77], [8.841, 6.057, 3.134], [10.392, 6.0, 6.182], [8.168, 4.348, 7.782], [1.248, 0.359, 8.936], [8.119, 8.98, 2.358], [3.296, 5.905, 0.49], [5.274, 0.302, 1.742], [3.916, 2.653, 7.405], [2.12, 3.642, 9.567], [5.865, 4.523, 5.624], [5.544, 1.956, 4.11], [0.966, 7.5, 10.882], [7.584, 6.783, 5.739], [4.321, 8.369, 1.47], [0.118, 10.839, 6.028]], "Zn": [[9.635, 0.562, 10.403], [8.786, 6.14, 7.202], [0.778, 6.651, 7.547], [7.367, 5.459, 4.242], [7.163, 3.265, 6.514], [7.409, 2.603, 3.752], [9.874, 10.651, 4.408], [2.059, 2.483, 6.596], [7.788, 0.705, 7.921], [0.007, 1.007, 7.641], [10.211, 9.192, 6.891], [9.842, 7.298, 9.746], [4.479, 2.039, 2.229]]}}, "structure_relaxed_by_dft": {"cubic_cell_side_angstrom": 10.9, "positions_angstrom": {"In": [[1.567, 3.723, 2.69], [3.433, 4.509, 8.169], [1.935, 0.094, 2.482], [1.926, 1.725, 10.447], [7.158, 7.369, 1.421], [4.965, 0.415, 5.411], [5.764, 6.321, 6.636], [2.378, 6.28, 5.008], [2.237, 7.743, 1.607], [4.602, 7.092, 10.304], [3.613, 8.306, 7.411], [10.032, 8.843, 1.507], [9.875, 3.58, 8.866], [7.13, 8.93, 8.908], [7.161, 2.656, 0.486], [7.024, 5.046, 9.483], [9.438, 5.023, 1.407], [2.047, 10.221, 5.566], [7.068, 10.715, 2.481], [4.48, 10.073, 0.14], [4.21, 3.328, 5.099], [9.843, 1.706, 2.162], [4.695, 5.238, 1.998], [4.6, 8.217, 3.605], [1.229, 9.336, 9.781], [7.402, 8.846, 5.675], [1.46, 5.475, 10.355], [5.111, 1.513, 8.668], [10.267, 6.994, 4.236], [10.415, 3.91, 5.218]], "O": [[6.477, 0.018, 9.234], [6.01, 9.708, 4.38], [0.496, 8.014, 2.817], [8.626, 4.095, 10.549], [1.719, 8.091, 6.094], [5.859, 8.367, 7.317], [3.837, 0.963, 10.175], [2.177, 9.905, 0.748], [9.099, 6.995, 0.614], [4.222, 7.237, 5.588], [0.023, 8.25, 8.338], [10.023, 9.61, 10.503], [5.703, 3.404, 1.745], [8.37, 0.835, 3.784], [3.526, 3.987, 3.253], [2.705, 4.514, 6.102], [0.165, 2.549, 3.701], [2.552, 6.412, 8.348], [0.758, 5.255, 4.059], [3.519, 8.752, 9.478], [8.35, 9.79, 7.331], [9.451, 8.788, 5.045], [6.199, 8.552, 10.7], [6.382, 1.467, 6.763], [6.126, 5.857, 0.351], [5.172, 5.728, 8.57], [9.311, 1.534, 8.665], [0.208, 2.921, 7.0], [2.871, 1.452, 5.114], [3.049, 9.823, 3.788], [8.028, 6.962, 8.786], [8.345, 3.748, 5.013], [10.84, 1.863, 0.259], [10.699, 5.485, 9.021], [2.501, 1.939, 1.729], [0.554, 4.673, 1.175], [6.18, 3.066, 9.587], [6.018, 6.565, 3.093], [10.767, 10.718, 2.646], [3.168, 6.694, 3.154], [8.18, 0.865, 0.891], [8.45, 3.289, 2.198], [3.748, 10.301, 6.767], [8.815, 6.04, 3.126], [10.388, 5.987, 6.166], [8.159, 4.333, 7.771], [1.255, 0.351, 8.901], [8.098, 8.962, 2.365], [3.284, 5.879, 0.489], [5.253, 0.306, 1.732], [3.904, 2.632, 7.364], [2.111, 3.626, 9.538], [5.851, 4.512, 5.609], [5.528, 1.942, 4.092], [0.956, 7.49, 10.864], [7.579, 6.764, 5.722], [4.313, 8.351, 1.464], [0.114, 10.812, 6.013]], "Zn": [[9.582, 0.552, 10.371], [8.786, 6.122, 7.186], [0.795, 6.625, 7.528], [7.34, 5.433, 4.233], [7.153, 3.254, 6.511], [7.384, 2.601, 3.742], [9.847, 10.626, 4.399], [2.039, 2.48, 6.569], [7.772, 0.7, 7.886], [10.889, 0.996, 7.624], [10.203, 9.149, 6.865], [9.82, 7.276, 9.722], [4.453, 2.038, 2.225]]}}, "run_times": ["melt and quench on the learned potential PET-MAD-S 1.6 (with VASP's single points, to correct its pressure), 5 runs (101 atoms): 2,074 to 7,752 s each on 16 vCPUs (AMD EPYC, Intel Xeon).", "r²SCAN+rVV10 relaxation in VASP, 6 runs (99 to 101 atoms): 752 to 5,717 s each on 16 vCPUs (AMD EPYC, Intel Xeon).", "r²SCAN response to a field in VASP, 4 runs (101 atoms): 1,685 to 3,630 s each on 16 vCPUs (AMD EPYC, Intel Xeon).", "r²SCAN+rVV10 force constants in VASP, 4 runs (101 atoms): 1,652 to 2,166 s each on 16 vCPUs (AMD EPYC, Intel Xeon).", "r²SCAN+rVV10 elastic constants in VASP, 6 runs (99 to 101 atoms): 2,103 to 3,864 s each on 16 vCPUs (AMD EPYC, Intel Xeon).", "HSE06 levels in VASP, 4 runs (101 atoms): 263 to 439 s each on 16 vCPUs (AMD EPYC, Intel Xeon).", "r²SCAN optical spectrum in VASP, 4 runs (101 atoms): 1,464 to 3,346 s each on 16 vCPUs (AMD EPYC, Intel Xeon).", "melt and quench on the learned potential PET-MAD-S 1.6 (99 atoms): 3,700 s on 16 vCPUs (AMD EPYC)."]}